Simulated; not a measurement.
{"film": "amorphous Ga–Zn oxide (Ga:Zn = 1:1)", "defect": "one added H", "method": "Plane-wave PAW DFT in VASP 6.6.1, with the potentials In_d, Ga_d_GW, Zn, O and H, at 450 eV, in a periodic amorphous cell of about 72 metal atoms, made self-consistent at the one k-point (¼, ¼, ¼). Each run begins with a rough one in PBEsol, which in a charged cell gives a BRMIX warning, as it starts from neutral atoms. Every run is a single point at a structure that r²SCAN relaxed in our DFT code, in a cell that a learned potential had quenched. A defect's structure is a minimum from a search about one site. It needn't be the lowest there, nor its charge the stable one. The cell has one defect for about 100 O, and a uniform background cancels any charge. Its O are matched to the perfect film's by the least movement, which also names any vacant site, and a distance from the defect is from the nearest of that site and its H. r²SCAN and LAK are meta-GGAs, and HSE06 is a screened hybrid. A shift is a core electron's binding energy, as XPS sees it, less its element's mean in the perfect cell. An initial-state shift has no hole, and is that of the depth of r²SCAN's 1s level, for the metals too. A shift with the hole comes from the cost in total energy of taking an electron from one atom's O 1s, In 3d, Ga 2p or Zn 2p shell and out of the cell, while the valence electrons relax, without spin, and the atoms and the other core electrons are held. That cost less the 1s level's depth is set against its mean over eight O, or two atoms of that metal, drawn at random from the perfect cell, and the difference is added to the initial-state shift. A defect's cell is aligned with the perfect one on the levels of the half of the atoms that lie furthest from the defect. The atoms described are any hydroxyl's O, the nearest metal to any H on metal and, where electrons are trapped, the nearby metal or pair of metals whose spheres gain most s electrons in r²SCAN. Beside an H, those must also match the metals that hold the electrons in our DFT code. If that leaves no O or no metal, the most changed one is added, which is that within 4 Å whose 1s level the defect moves most, up or down. In, Ga and Zn count as bonded to O within 2.65, 2.35 and 2.5 Å, and to H within 2.45, 2.2 and 2.25, and H to O within 1.3.", "film's_making": "The film is modelled by 8 cubic, periodic and stoichiometric cells of 162 atoms, with no surface and no hydrogen of their own. A learned potential cooled each from a melt, at 10 K/ps from 1,900 to 700 K, at no pressure. r²SCAN relaxed the cells to zero pressure, though a cube keeps a shear stress of about 1 GPa, and aged them: it put a vacancy (neutral, and +2) or a proton at each O, or a hydride beside each metal atom, relaxed, undid that and relaxed again, and kept any form that was over 0.04 eV lower with no O–O or metal–metal bond. A wider search can still find lower ones. A sputtered or ALD film isn't made so, and its structure may differ.", "known_errors": "An initial-state shift can have the wrong sign beside a defect: in our first 450 or so defects, r²SCAN's hole added 0.4 to 1.0 eV at a hydroxyl, and took 0.3 to 1.0 eV from a metal with trapped electrons, 0.2 ± 0.1 from a hydride's metal and 0.1 ± 0.2 from an O beside a vacancy. Beside a charged defect that was alone, with no free carriers, the shifts would be roughly 0.2 eV higher for each positive charge and lower for each negative one, which can be 100% of them, and that isn't added. The few drawn atoms leave the zero of the shifts with a hole unsure by about 0.04 eV, or 8% of a shift of 0.5 eV. In five defects' cells, a cutoff of 600 eV or four k-points moved r²SCAN's shifts by at most 0.01 eV, or 2% of their mean size. Between gases, such shifts were within about 5% of those of PySCF with all electrons, though each metal had only two or three gases. No larger cell was tried, and no second code has repeated a film.", "lab_check": "Against hydroxyls' measured O 1s shifts in eight crystalline hydroxides and oxyhydroxides, r²SCAN's were 14% (0.16 eV) off on average, mostly too small, which passes our bar of 25%. LAK's and HSE06's were 12% off. In amorphous InGaZnO₄, ZnGa₂O₄ and ZnAl₂O₄, seven separations of O 1s from a metal's line, less the same in that metal's own oxide, were 92% (0.23 eV) off in r²SCAN, which misses that bar, though the sources themselves scatter by 0.1 to 0.3 eV. The shifts of metal–metal bonds in GaSe and InSe had the right sign and were 33% too small, but are too few for a test. No shift at a vacancy or a hydride was checked.", "series": "XPS shifts: added H atoms in amorphous Ga–Zn oxide (Ga:Zn = 1:1)", "cell": {"name": "cell 1, site 138", "atoms_with_no_defect": "Ga36 Zn36 O90", "side_Å": 12.61, "film's_density_g/cm³": 5.17}, "charge": "+1", "hydrogen_is": "a hydroxyl", "atoms_within_4_Å_of_the_defect_or_described_below,_by_their_numbers_in_this_cell,_xyz_in_Å": "H 162: 0.00 0.00 0.00; O 117: 0.70 0.12 -0.66; O 132: -1.22 0.70 1.80; O 113: -1.85 0.96 -1.06; Ga 13: 2.35 0.20 0.20; Ga 18: -0.33 1.35 -1.96; Ga 15: -2.45 1.41 0.63; O 89: -1.43 -2.33 1.42; Ga 31: -1.51 -0.91 2.61; O 136: 2.59 -0.88 1.69; O 100: 2.54 1.90 0.82; O 76: 0.20 3.01 -1.33; O 149: -2.64 -1.80 -1.28; O 147: 0.28 0.49 -3.53; O 85: 0.15 -2.30 -2.77; Ga 20: -3.38 -0.10 -1.54; Ga 0: 1.56 -1.55 3.10; O 95: -0.02 -0.83 3.72; Zn 70: 2.09 3.11 -0.75; O 138: 3.68 -0.35 -1.00; Zn 59: -0.56 2.12 3.21; Zn 56: -0.49 3.90 0.27; Ga 30: -2.93 -2.66 0.30; Ga 17: 0.93 -3.54 -1.60", "atoms": [{"line": "O 1s of atom 117", "is": "a hydroxyl's O", "neighbours_(and_how_many_O_each_metal_has)": "Ga at 1.87 Å (4 O), Ga at 2.06 Å (5 O); H at 0.972 Å", "from_the_defect_Å": 0.97, "in_the_perfect_film": "Ga at 1.81 Å (4 O), Ga at 1.84 Å (4 O), Zn at 2.16 Å (4 O)", "moved_from_there_Å": 0.75, "initial-state_shift_in_r²SCAN_eV": 0.89, "of_which_the_change_from_the_perfect_film_eV": 1.1, "shift_with_the_hole_eV": {"r²SCAN": 1.74, "LAK": 1.87, "HSE06": 1.78}}, {"line": "Ga 2p of atom 18", "is": "the most changed metal within 4 Å", "neighbours": "O at 1.81, 1.86, 1.89, 2.06 and 2.13 Å; nearest metal Ga at 2.78 Å", "from_the_defect_Å": 2.4, "in_the_perfect_film": "O at 1.81, 1.84, 1.85 and 1.89 Å; nearest metal Ga at 3.01 Å", "moved_from_there_Å": 0.59, "initial-state_shift_in_r²SCAN_eV": 0.1, "of_which_the_change_from_the_perfect_film_eV": 0.42, "shift_with_the_hole_eV": {"r²SCAN": 0.13, "LAK": 0.15, "HSE06": 0.14}}], "other_atoms_within_4_Å": {"columns": "the atom (and its neighbours), its distance from the defect in Å, its initial-state shift in r²SCAN, and the change in that from the perfect film, in eV", "rows": ["O 132 (Ga2Zn) 2.28 0.12 0.11", "O 113 (Ga3) 2.33 -0.34 0.10", "Ga 13 (4 O) 2.37 0.29 0.25", "Ga 15 (4 O) 2.90 -0.07 0.13", "O 89 (Ga3) 3.09 0.78 0.00", "Ga 31 (4 O) 3.15 0.31 0.00", "O 136 (Ga2Zn) 3.21 0.59 0.22", "O 100 (Ga2Zn) 3.28 -0.03 -0.08", "O 76 (GaZn3, was GaZn2) 3.30 -0.10 0.32", "O 149 (Ga2Zn) 3.44 -0.12 0.05", "O 147 (Ga3) 3.58 0.33 0.08", "O 85 (Ga2Zn) 3.60 0.32 0.10", "Ga 20 (5 O) 3.72 -0.22 0.02", "Ga 0 (4 O) 3.80 0.45 0.06", "O 95 (Ga2Zn) 3.81 0.38 0.04", "Zn 70 (4 O) 3.82 -0.71 0.03", "O 138 (Ga2Zn, was Ga2Zn2) 3.83 0.41 0.02", "Zn 59 (4 O) 3.88 0.24 0.03", "Zn 56 (4 O) 3.94 -0.06 0.07", "Ga 30 (4 O) 3.96 0.06 -0.03", "Ga 17 (4 O) 3.99 0.08 0.07"]}, "initial-state_shifts_in_r²SCAN_of_the_cell's_89_O_other_than_a_hydroxyl's": {"mean_change_from_the_perfect_film_of_the_11_within_4_Å_eV": 0.09, "greatest_eV": {"here": 0.78, "at_the_same_sites_in_the_perfect_film": 0.8}, "number_over_+0.8_eV": {"here": 0, "at_the_same_sites_in_the_perfect_film": 1}}, "rough_addition_to_the_shifts_beside_the_defect_if_it_were_alone,_with_no_background_or_free_carriers,_as_a_point_charge_in_the_film's_calculated_static_permittivity_eV": 0.24, "mean_seconds_for_one_hole_on_16_vCPUs,_with_the_last_two_starting_from_r²SCAN's_orbitals": {"the start in PBEsol": 238, "r²SCAN": 302, "LAK": 324, "HSE06": 2590}, "run_times": ["r²SCAN ground state, with core levels and field gradients, in VASP, 2 runs (162 to 163 atoms): 462 to 800 s each on 16 vCPUs (AMD EPYC, Intel Xeon).", "single points with a core hole in r²SCAN, then LAK, then HSE06, in VASP, 2 runs (163 atoms): 3,266 to 3,645 s each on 16 vCPUs (AMD EPYC).", "LAK ground state, with core levels and field gradients, in VASP (163 atoms): 606 s on 16 vCPUs (AMD EPYC).", "HSE06 ground state, with core levels and field gradients, in VASP (163 atoms): 2,094 s on 16 vCPUs (Intel Xeon)."]}